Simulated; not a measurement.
{"formula": "ScZrFeCu", "space_group": "F-43m", "property": "magnetocrystalline anisotropy and orbital moments", "method": {"name": "r²SCAN with spin–orbit coupling, by second variation with a local stand-in for r²SCAN's exchange–correlation kernel in the spins' response", "program": "dft", "known_error": "We haven't tested its orbital moments against measurements."}, "notes": ["Orbital moments are means over a site's atoms, within atomic spheres, in second variation, and positive where parallel to the atom's spin.", "The finest k-mesh has 512 points, with 49 empty bands and a smearing of 0.1 eV.", "The remaining notes are on the crystal's structure and ground state.", "r²SCAN puts the magnetic metals Cr, Fe and Co too low in energy beside many of their compounds, so one that has been made can seem unstable, most of all where that element is among its competing phases.", "r²SCAN can give a metal moments that are too large, or that the real one lacks, and can choose the wrong order."], "structure": {"cell": {"a": 6.428}, "sites": [["Sc", "4a", 0, 0, 0], ["Zr", "4b", 0.5, 0.5, 0.5], ["Fe", "4c", 0.25, 0.25, 0.25], ["Cu", "4d", 0.75, 0.75, 0.75]], "relaxed_in": "r²SCAN", "starting_structure": "a calculated one from the Alexandria database"}, "values": {"anisotropy_constant_MJ_per_m3": null, "spin_magnetisation_T": 0.12, "orbital_moments_μB": {"spins along a": {"Sc": -0.003, "Zr": -0.007, "Fe": 0.032}}}, "ground_state": {"method": "r²SCAN", "program": "dft", "energy_above_hull_meV_per_atom": 143, "magnetic_order": "ferromagnetic"}, "notes_on_the_results": {"notes": ["Spin–orbit coupling is added to the collinear state by second variation. In r²SCAN the spin moments within atomic spheres are Sc −0.25, Zr −0.36, Fe 1.82, Cu −0.04 μB.", "The crystal and its order are cubic, so to second order in the coupling no direction is favoured. The fourth-order constant that is left isn't calculated. In a metal it is usually some hundredths of a MJ/m³, but can be much more where an atom has a large orbital moment."]}, "run_times": {"this_property": ["r²SCAN single point with force-theorem magnetic anisotropy (4 atoms, 8×8×8 k-mesh, spin-polarised): 69 s on 4 vCPUs (Intel Xeon)."]}}